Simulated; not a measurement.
{"formula": "YCoW2O8", "space_group": "P2", "property": "band gap", "method": {"name": "HSE06, without phonons or spin–orbit coupling", "program": "dft", "known_error": "In our tests on 44 magnetic insulators of 3d metals, HSE06 missed the measured gap, mostly an edge of absorption, by 0.7 eV on average, and was usually too wide."}, "notes": ["Whether the gap is direct is judged in the zone of the magnetic cell, which is twice as large as the crystal's primitive cell and folds its bands.", "Spin–orbit coupling, which is left out, may change this gap.", "An atomic sphere holds only a third to three quarters of a 4d or 5d ion's spin.", "The remaining notes are on the crystal's structure and ground state.", "The gap in r²SCAN+U may be too narrow, but a U on Mo or W can also open a gap in a crystal that is really a metal.", "The magnetic orders were compared without spin–orbit coupling, which is strong on W, and can change which is lowest.", "r²SCAN+U can choose the wrong magnetic order, or give one to a crystal that really has none."], "caution": "Some of these results are doubtful; see the notes after them.", "values": {"band_gap_eV": 1.39, "gap_type": "indirect", "least_direct_gap_eV": 1.46, "band_gap_with_spin_orbit_eV": null, "sizes_of_the_largest_moments_within_atomic_spheres_μB": {"Co": 2.58, "W": 0.36}}, "structure": {"cell": {"a": 5.054, "b": 5.677, "c": 9.994, "beta": 95.08}, "sites": [["Y", "1a", 0, 0, 0], ["Y", "1d", 0.5, 0.4088, 0.5], ["Co", "1b", 0, 0.9807, 0.5], ["Co", "1c", 0.5, 0.3736, 0], ["W", "2e", -0.0035, 0.5311, 0.7603], ["W", "2e", 0.4993, 0.8922, 0.259], ["O", "2e", 0.1473, 0.315, 0.3557], ["O", "2e", 0.1499, 0.3408, 0.8891], ["O", "2e", 0.1904, 0.8223, 0.8424], ["O", "2e", 0.2263, 0.7789, 0.3702], ["O", "2e", 0.2819, 0.6307, 0.1352], ["O", "2e", 0.2881, 0.5972, 0.6556], ["O", "2e", 0.3328, 0.0869, 0.6073], ["O", "2e", 0.3758, 0.106, 0.1274]], "relaxed_in": "r²SCAN+U (U = 2.3 eV on Co and 3 eV on W)", "starting_structure": "a calculated one from the Materials Project"}, "ground_state": {"method": "r²SCAN+U", "program": "dft", "energy_above_hull_meV_per_atom": 38, "band_gap_eV": 1.46, "band_gap_with_spin_orbit_eV": 1.41, "magnetic_order": "antiferromagnetic", "kind_of_order_is_decided_in_this_method": false}, "notes_on_the_results": {"notes": ["HSE06 can hold up moments and open a false gap in a compound of a 4d or 5d metal that is really a metal, as many ruthenates and molybdates are.", "HSE06 with spin–orbit coupling isn't set up here for magnets. The change that the coupling makes in r²SCAN+U would leave a gap of 1.34 eV, but what it does to this partly filled shell there needn't hold in HSE06.", "The remaining notes are on the crystal's structure and ground state.", "The crystal's relaxation moved far from the starting structure.", "The lowest calculated mixture of competing phases rests on the fitted energy of Co, with which that metal's compounds are usually off by 0.1 eV for each of its atoms, and seldom by over 0.3. Alloys and other metal-rich compounds of Co are left out in r²SCAN+U, and one of them might lower the mixture.", "The magnetic order is undecided, since the lowest states are too close to rank with confidence.", "The gap depends on the order: in r²SCAN+U and on the same k-points, another state, with a net moment of 2.0 μB per formula unit, has a gap that is 0.18 eV narrower."]}, "run_times": {"this_property": ["HSE06 single point with band energies, 2 runs (48 atoms, 12 k-points, bands at 4 k-points, spin-polarised): 1.8 to 2.0 min each on 32 vCPUs (AMD EPYC).", "PBEsol+U single point, 2 runs (48 atoms, 9 k-points, spin-polarised): 36 to 44 s each on 4 vCPUs (AMD EPYC).", "PBEsol+U search for the lowest filling of the orbitals (48 atoms, 9 k-points, spin-polarised, light settings): 3.6 min on 16 vCPUs (AMD EPYC).", "Together these used 3.1 vCPU-hours."]}}